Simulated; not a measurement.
{"formula": "Cs3KMn2Br9", "space_group": "P-3m1", "property": "relaxed structure and formation energy", "method": {"name": "r²SCAN+U+rVV10 (U = 1.7 eV on Mn)", "program": "dft", "known_error": "On oxides and halides with a U in our tests, it missed measured formation enthalpies by 0.03 eV per atom and volumes by 2% on average. Its competing phases and elements may have used any of our builds. Put on one zero, their energies agreed within 0.13 meV per atom in nine of ten, but about one magnetic run in fifty ended in another state."}, "notes": ["A learned potential took the relaxation's first steps, and DFT finished it. No distortion of lower symmetry was looked for, except any that an order of spins or orbitals brings, so the crystal may be unstable against one.", "The hull is built from a list of measured and predicted phases of these elements, in the same method. Most of those were relaxed by a learned potential and then loosely by DFT, which in a few left the potential's cell as it was.", "The energies of the metals with a U, and of O₂, F₂ and Cl₂, each have a shift that is fitted to measured formation enthalpies.", "The states at the Fermi level are averaged over about 0.1 eV.", "A label such as Cs1 counts that element's sites, in the structure's order.", "The formation energy is relative to bcc Cs, bcc K, Mn's fitted energy and solid Br₂.", "Our list of phases has no other structure of this formula, so none was compared.", "r²SCAN+U+rVV10 can choose the wrong magnetic order, or give one to a crystal that really has none."], "caution": "Some of these results are doubtful; see the notes after them.", "values": {"formation_energy_eV_per_atom": -1.601, "energy_above_hull_meV_per_atom": 43, "band_gap_eV": 0.0, "states_at_fermi_level_per_eV_per_atom": 0.17, "unenhanced_sommerfeld_coefficient_mJ_per_K2_per_mol_of_atoms": 0.4, "density_g_per_cm3": 4.17, "volume_Å3_per_atom": 33.67, "magnetic_order": "ferromagnetic", "kind_of_order_is_decided_in_this_method": false, "net_moment_μB_per_formula_unit": 9.0, "dimensions_of_bonding": 3, "is_polar": false, "nearest_neighbours_Å": {"Mn–Br": 2.55, "K–Br": 3.03, "Cs–Br": 3.79}, "neighbours": {"Cs1": "12 Br (6 at 3.79 and 6 at 3.86 Å) [CsBr₁₂ cuboctahedron]", "Cs2": "12 Br (6 at 3.87, 3 at 3.95 and 3 at 4.14 Å) [CsBr₁₂ cuboctahedron]", "K": "6 Br at 3.03 Å [KBr₆ octahedron, angles 84 to 96°]", "Mn": "6 Br (3 at 2.55 and 3 at 2.71 Å) [MnBr₆ octahedron]", "Br1": "2 Mn at 2.71 Å (180° apart) and 4 Cs (2 at 3.86 and 2 at 3.95 Å)", "Br2": "1 Mn at 2.55 Å, 1 K at 3.03 Å and 4 Cs (1 at 3.79, 2 at 3.87 and 1 at 4.14 Å)"}, "lowest_mixture_of_other_formulas": [{"formula": "CsMnBr3", "space_group": "P6_3/mmc", "share_of_atoms": 0.667, "formation_energy_eV_per_atom": -1.643, "structure_is_from": "the Materials Project"}, {"formula": "CsBr3", "space_group": "Pnma", "share_of_atoms": 0.133, "formation_energy_eV_per_atom": -1.102, "structure_is_from": "the Materials Project"}, {"formula": "KBr", "space_group": "Fm-3m", "share_of_atoms": 0.133, "formation_energy_eV_per_atom": -1.979, "structure_is_from": "the Materials Project"}, {"formula": "CsBr", "space_group": "Pm-3m", "share_of_atoms": 0.067, "formation_energy_eV_per_atom": -2.06, "structure_is_from": "the Materials Project"}], "energy_above_that_mixture_meV_per_atom": 43}, "structure": {"cell": {"a": 7.716, "c": 9.794}, "sites": [["Cs", "1a", 0, 0, 0], ["Cs", "2d", "1/3", "2/3", 0.3328], ["K", "1b", 0, 0, 0.5], ["Mn", "2d", "1/3", "2/3", 0.8424], ["Br", "3e", 0.5, 0, 0], ["Br", "6i", 0.1755, 0.8245, 0.6961]], "relaxed_in": "r²SCAN+U+rVV10 (U = 1.7 eV on Mn)", "before_relaxation": {"source": "a calculated one from the Alexandria database", "space_group": "P-3m1", "cell": {"a": 7.805, "c": 10.197}, "sites": [["Cs", "1a", 0, 0, 0], ["Cs", "2d", "1/3", "2/3", 0.3073], ["K", "1b", 0, 0, 0.5], ["Mn", "2d", "1/3", "2/3", 0.8422], ["Br", "3e", 0.5, 0, 0], ["Br", "6i", 0.1765, 0.8235, 0.705]]}}, "notes_on_the_results": {"notes": ["Through its 6 Br, Mn shares corners with 3 Mn (Mn–Br–Mn 180°). That count leaves out Cs and K.", "The magnetic order is undecided, since the lowest states are too close to rank with confidence.", "Occupations of the d shells' natural orbitals, out of 1 for each spin, with U = 1.7 eV on Mn: Mn, majority 1.00 × 3, 0.93 × 2 and minority 0.13 × 2, 0.04 × 3.", "The electrons with a U may settle in several states, and this is the lowest that a search found in this cell.", "Its Fermi level lies about 0.2 eV below a gap of about 3.1 eV, with 1 hole between them for every 15 atoms.", "The crystal comes out as a metal with its U, which suits insulators: a U favours moments, and an order of charges or orbitals that would open a gap can be missed."]}, "run_times": {"relaxation_and_ground_state": ["The learned potential PET-OMat, first guess at the structure, which DFT may not use (15 atoms): 11 s on 4 vCPUs (Intel Xeon).", "r²SCAN+U+rVV10 single point, 4 runs (15 atoms, 18 k-points, spin-polarised): from 19 s (light settings) to 30 s on 4 vCPUs (Intel Xeon), summing to 99 s.", "r²SCAN+U+rVV10 single point, 13 runs (spin-polarised): from 10 s (15 atoms, 192 k-points, light settings) to 1.9 min (60 atoms, 48 k-points, light settings) on 16 vCPUs (Intel Xeon), summing to 7.3 min.", "r²SCAN+U+rVV10 search for the lowest filling of the orbitals, 2 runs (15 atoms, 9 k-points, spin-polarised, light settings): 27 to 40 s each on 4 vCPUs (Intel Xeon).", "r²SCAN+U+rVV10 relaxation (15 atoms, 100 k-points, spin-polarised, 6 steps): 38 s on 16 vCPUs (Intel Xeon).", "r²SCAN+U+rVV10 single point with band energies, 2 runs (15 atoms, 288 k-points, spin-polarised): 42 s (bands at 84 k-points) and 48 s (bands at 37 k-points) on 16 vCPUs (Intel Xeon).", "Together these used 2.7 vCPU-hours."]}}